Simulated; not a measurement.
{"formula": "BiGaO3", "space_group": "R3c", "property": "Seebeck coefficient against doping and temperature", "of": {"carriers": "electrons"}, "method": {"name": "Boltzmann equation at a constant relaxation time, on r²SCAN's bands with spin–orbit coupling", "program": "The DFT code and BoltzTraP2 26.3.1", "known_error": "In our only tests with gaps over 1 eV in r²SCAN, on three oxides and TiCoSb, whose gaps reach 2.2 eV, it fell short of all 14 measured coefficients, typically by a third."}, "notes": ["BoltzTraP2 interpolated the bands from 347 k-points that symmetry leaves distinct, and misses further points near the edges by about 1 meV.", "Each mass is that of one parabolic band with as many electrons and the same conductivity or Seebeck coefficient.", "The values without an axis are for grains of all orientations side by side.", "While one sign of carrier conducts, the coefficient depends on how the relaxation time changes with energy, and not on its length. The second set of values has scattering in proportion to the density of states, which in doped crystals missed measurements by more, nearly always falling short, and sometimes had the wrong sign.", "The highest power factor is sought among the dopings of 10¹⁷ to 10²¹ per cm³ that give the coefficient the carriers' own sign, and leave the Fermi level within 0.5 eV of the gap.", "Doping only moves the Fermi level in the static crystal's bands, which is crude at 10²¹ per cm³. Phonon drag and polarons are left out, and whether the crystal can be so doped or so heated isn't calculated.", "The remaining notes are on the crystal's structure and ground state.", "With spin–orbit coupling a gap in r²SCAN is usually too narrow, so it needn't be nearer the real one than the gap without."], "caution": "The crystal's structure or ground state is in some doubt; see the notes after the results.", "structure": {"cell": {"a": 5.528, "c": 13.744}, "sites": [["Bi", "6a", 0, 0, 0], ["Ga", "6a", 0, 0, 0.2228], ["O", "18b", 0.1174, 0.3508, 0.2878]], "relaxed_in": "r²SCAN", "starting_structure": "a calculated one from the Materials Project"}, "values": {"net_doping_per_cm3": [1e+18, 1e+19, 1e+20, 1e+21], "seebeck_coefficient_microvolt_per_K": {"300 K": [-548, -351, -166, -47], "600 K": [-638, -440, -247, -88], "900 K": [-690, -492, -296, -120]}, "seebeck_coefficient_with_scattering_by_density_of_states_microvolt_per_K": {"300 K": [-498, -302, -126, -19], "600 K": [-584, -387, -195, -40], "900 K": [-632, -434, -239, -63]}, "seebeck_coefficient_by_axis_microvolt_per_K": {"a": {"300 K": [-547, -350, -166, -48], "600 K": [-639, -442, -249, -91], "900 K": [-693, -495, -300, -124]}, "c": {"300 K": [-549, -352, -165, -44], "600 K": [-635, -437, -244, -82], "900 K": [-685, -487, -291, -112]}}, "conductivity_over_relaxation_time_1e18_per_ohm_m_s": {"300 K": [0.036, 0.36, 3.5, 31], "600 K": [0.034, 0.34, 3.3, 29], "900 K": [0.031, 0.31, 3.0, 26]}, "conductivity_over_relaxation_time_by_axis_1e18_per_ohm_m_s": {"a": {"300 K": [0.034, 0.33, 3.3, 30], "600 K": [0.032, 0.32, 3.2, 28], "900 K": [0.029, 0.29, 2.9, 25]}, "c": {"300 K": [0.04, 0.4, 4.0, 33], "600 K": [0.038, 0.38, 3.7, 31], "900 K": [0.034, 0.34, 3.3, 27]}}, "fermi_level_above_the_conduction_band_bottom_eV": {"300 K": [-0.1, -0.04, 0.04, 0.22], "600 K": [-0.26, -0.14, 0.0, 0.2], "900 K": [-0.44, -0.26, -0.07, 0.18]}, "conductivity_mass_in_electron_masses": {"300 K": [0.79, 0.79, 0.8, 0.91], "600 K": [0.83, 0.83, 0.84, 0.97], "900 K": [0.91, 0.92, 0.93, 1.1]}, "seebeck_mass_in_electron_masses": {"300 K": [1.5, 1.5, 1.5, 1.6], "600 K": [1.5, 1.5, 1.5, 1.5], "900 K": [1.5, 1.5, 1.5, 1.5]}, "highest_power_factor_over_relaxation_time_1e10_W_per_m_K2_s": {"300 K": 10, "600 K": 26, "900 K": 40}, "doping_at_that_power_factor_per_cm3": {"300 K": 2e+20, "600 K": 4e+20, "900 K": 6e+20}, "seebeck_coefficient_at_that_power_factor_microvolt_per_K": {"300 K": -137, "600 K": -146, "900 K": -160}, "gap_of_these_bands_eV": 3.16}, "ground_state": {"method": "r²SCAN", "program": "dft", "energy_above_hull_meV_per_atom": 51, "magnetic_order": "none"}, "notes_on_the_results": {"notes": ["The bands have a gap of 3.16 eV, against a gap of 3.60 eV without spin–orbit coupling.", "Within 0.3 eV of their bottom, the conduction bands have minima at a point near k = (0.07, 0.46, 1) (6 valleys, in one spin–orbit branch) and at the zone-boundary point k = (0, 0.5, 1) (3 valleys, in one spin–orbit branch, 0.02 eV higher). Here k is in the reciprocal axes of the conventional cell. Valleys with a barrier of under 15 meV between them count as one. Where the coupling parts the spins, a valley that is named for a point may lie beside it.", "The remaining notes are on the crystal's structure and ground state.", "Another structure of this formula, a measured one (COD 4002370) in space group Pcca, lies 35 meV per atom below the crystal.", "Without spin–orbit coupling, a wide gap in r²SCAN of an oxide of Bi is typically within about 10% of the measured edge of absorption."]}, "run_times": {"this_property": ["r²SCAN+SOC single point with band energies, 3 runs (10 atoms, 4×4×4 k-mesh): from 7 s (bands at 44 k-points) to 24 s (bands at 246 k-points) on 16 vCPUs (AMD EPYC), summing to 47 s.", "BoltzTraP2, band interpolation and Boltzmann transport (10 atoms, 16 bands, 347 irreducible k-points): 11 s on 4 vCPUs (AMD EPYC).", "BoltzTraP2, band interpolation and search for valleys (10 atoms, 16 bands, 347 irreducible k-points): 4 s on 4 vCPUs (AMD EPYC).", "Together these used 14 vCPU-minutes."]}}